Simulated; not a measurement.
{"formula": "Mg2RhPt", "space_group": "P4/mmm", "property": "optical response and colour of a metal", "method": {"name": "r²SCAN", "program": "dft", "known_error": "In our tests on 21 metals, its reflectance near 633 nm missed the measured one by 4 percentage points in the median, but by 19 to 28 in copper, TiN and AuAl₂, and in an earlier test by 38 in VN."}, "notes": ["The spectrum is that of independent particles, without local fields or spin–orbit coupling. The free electrons' damping isn't calculated, but taken as 0.1 eV. The transitions between bands are smeared by 0.1 eV, and their lifetimes, which would smooth peaks and dips, are left out.", "A reflectance is a flat surface's at normal incidence, and the colour is that of its mirror reflection in daylight. They and ε are means over polarisations. The film is free-standing and has that mean ε, and the sunlight is AM1.5G. The sphere is far smaller than the wavelength, and a value for a range is a mean over photon energy.", "The lowest plasmon is taken as the first energy at which ε₁ rises through zero with an ε₂ under 2, or under 5 if that zero is sharp. The strongest peak of energy loss can lie far higher. Over 8 eV ε₁ often grazes zero, so the plasmon can be many eV wide, and another zero could have counted. Its energy hasn't been tested against measurement."], "structure": {"cell": {"a": 3.115, "c": 6.189}, "sites": [["Mg", "2g", 0, 0, 0.2433], ["Rh", "1c", 0.5, 0.5, 0], ["Pt", "1d", 0.5, 0.5, 0.5]], "relaxed_in": "r²SCAN", "starting_structure": "a calculated one from the Open Quantum Materials Database"}, "values": {"unscreened_plasma_energy_of_free_electrons_eV": 5.9, "least_unscreened_plasma_energy_over_polarisations_eV": 5.4, "polarisation_of_plasmon_and_onset": "across c", "lowest_plasmon_eV": 15.71, "interband_onset_eV": null, "reflectance_percent": {"450 nm": 57, "550 nm": 68, "633 nm": 69, "650 nm": 68}, "permittivity_at_633_nm": {"ε1": -13, "ε2": 18}, "interband_ε2": {"0.5 eV": 45, "0.75 eV": 43, "1 eV": 44, "1.25 eV": 29, "1.5 eV": 23, "2 eV": 17, "3 eV": 8.0, "5 eV": 5.3}, "plasmonic_quality_−ε1/ε2_at_633_nm": 0.71, "colour_CIELAB": {"L*": 86, "a*": -2, "b*": 9, "C*": 9}, "sunlight_absorbed_by_an_opaque_piece_percent": 31, "daylight_through_a_10_nm_film_percent": 29, "width_of_hyperbolic_range_eV": 0.0, "absorption_of_a_small_sphere_in_water_um2_per_um3": {"400 to 700 nm": 23, "700 to 1350 nm": 4.2}, "mean_interband_ε2_from_800_to_2500_nm": 37}, "ground_state": {"method": "r²SCAN", "program": "dft", "energy_above_hull_meV_per_atom": 28, "magnetic_order": "none"}, "notes_on_the_results": {"notes": ["The free electrons' plasma energy is 5.90 eV (6.1 across c and 5.4 along c). The plasmon is given for light polarised across c, where the crystal conducts best. That polarisation's ε₁ first rises through zero at 7.05 eV, but with an ε₂ of 2.4 that is too damped to count as a plasmon. With such a loss a zero counts only if its width is under a fifth of its energy, and this one's width is 4.02 eV. The lowest zero that is sharp, or has little loss, is the plasmon at 15.71 eV.", "For light polarised across c, the ε₂ of the transitions between bands is already over 1 at 0.3 eV, the lowest energy that is looked at, so no onset is given. A clear window, in which it stays under 1 just above the plasmon, is looked for only where the plasmon lies under 5 eV.", "The absorption of a small sphere of it in water has no strong, clear peak between 0.5 and 5 eV, but rises to 87 μm² per μm³ by 5 eV. The sphere's plasmon needs ε₁ near −3.5 and a small ε₂.", "From 6.89 eV to 7.04 eV, ε₁ is negative for one polarisation and positive for another. But to count as hyperbolic it has to be larger in size than ε₂ in both, and no such range is 0.05 eV wide. Within that stretch it comes nearest at 6.97 eV, where ε is −0.09 + 2.5i across c and 0.08 + 2.6i along c.", "The remaining notes are on the crystal's structure and ground state.", "The crystal lies 28 meV per atom above another structure of this formula, one from the Materials Project in space group Fm-3m."]}, "run_times": {"this_property": ["r²SCAN single point with independent-particle optics (4 atoms, 968 k-points, 484-point k-mesh for the optics, 58 bands, k·p interpolation between the k-points): 45 s on 4 vCPUs (Intel Xeon)."]}}